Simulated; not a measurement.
{"formula": "RbK2InCl6", "space_group": "R3", "property": "spin–orbit splittings at the band edges", "method": {"name": "r²SCAN with spin–orbit coupling", "program": "dft", "known_error": "In our tests on 11 semiconductors with no atom heavier than tellurium, r²SCAN's split-off energies were typically 5% under the measured ones (in Carrier and Wei, arXiv:cond-mat/0403409), while its gaps are usually too narrow, and its spin splittings have had only one test against measurement (Sakano et al., arXiv:1205.3005)."}, "notes": ["The bands, and so the gap, were made self-consistent with spin–orbit coupling, with no atom moved.", "Coordinates of k are in the reciprocal axes of the conventional cell.", "The remaining notes are on the crystal's structure and ground state.", "The gap of a halide in r²SCAN+rVV10 is typically 25 to 35% too narrow, by our tests."], "structure": {"cell": {"a": 7.613, "c": 18.996}, "sites": [["Rb", "3a", 0, 0, 0], ["K", "3a", 0, 0, 0.2103], ["K", "3a", 0, 0, 0.7218], ["In", "3a", 0, 0, 0.5093], ["Cl", "9b", 0.0166, 0.7435, 0.5903], ["Cl", "9b", 0.077, 0.3707, 0.1034]], "relaxed_in": "r²SCAN+rVV10", "starting_structure": "a calculated one from the Alexandria database"}, "values": {"r²SCAN_gap_without_the_coupling_eV": 4.52, "r²SCAN_gap_with_the_coupling_eV": 4.5, "valence_top_at": "near k = (0.5, 0.04, 0.08)", "conduction_bottom_at": "Γ", "valence_spin_splitting_meV": 18, "valence_spin_splitting_coefficient_α_eV_Å": 0.08, "conduction_spin_splitting_meV": 0, "conduction_spin_splitting_coefficient_α_eV_Å": "under 0.05"}, "ground_state": {"method": "r²SCAN+rVV10", "program": "dft", "energy_above_hull_meV_per_atom": 53, "magnetic_order": "none"}, "notes_on_the_results": {"notes": ["Without the coupling, the valence edge at the zone-boundary point k = (0.5, 0, 0.5) has three levels within 60 meV. With it, the second pair of levels there lies 37 meV lower than the first, and the third 92 meV lower. The closest fit to one threefold level has a split-off energy of 58 meV. That doesn't count as a value, since without the coupling another level lies only 170 meV beyond them, and may be among those pairs.", "Without the coupling, the conduction edge isn't a threefold level that lies clear of the other bands, so it gets no split-off energy.", "Spins at the valence edge: the band's two branches lie 18 meV apart. The edge lies 0.143 Å⁻¹ from the zone-boundary point k = (0.5, 0, 0.5), where time reversal makes them meet, and 5.0 meV higher than the band there. Near that point they part by 2αk, with a linear coefficient α of 0.08 eV Å roughly along [0 3 −1], under 0.05 roughly along [3 −2 −2], and next to nothing at right angles to both. The spins keep mostly to one axis, roughly along [3 3 1]. Their component along it makes up 93% of their squared length, with each direction of k weighted by its splitting squared. The points that are equivalent to it, or nearly, have other axes, and over them all the share is 41%. Rashba's pattern makes up 50% of the spins' squared length, with the same weights.", "Spins at the conduction edge: the band's two branches lie within 1 meV of each other. Near Γ they have no splitting that is linear in k, or one with a coefficient under 0.05 eV Å. The fit gives about 0.005, which is too small to be resolved here."]}, "run_times": {"this_property": ["r²SCAN single point, 2 runs (10 atoms): 10 s (3×3×3 k-mesh) and 11 s (5×5×5 k-mesh) on 4 vCPUs (AMD EPYC).", "r²SCAN single point with band energies, 2 runs (10 atoms, 3×3×3 k-mesh): 9 s (bands at 11 k-points) and 16 s (bands at 41 k-points) on 4 vCPUs (AMD EPYC).", "r²SCAN+SOC single point with band energies (10 atoms, 3×3×3 k-mesh, with a search for the band edges over many further k-points): 72 s on 16 vCPUs (Intel Xeon).", "Together these used 22 vCPU-minutes."]}}